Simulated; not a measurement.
{"formula": "PrZr3F15", "space_group": "R3m", "property": "surface energy and band edges", "of": {"face": "(1 3 -4 1)", "terminations": ["F (out of ZrF2), with F at 1.41 Å, half a plane of F at 1.71 Å, ZrF (out of ZrF2) at 1.95 Å, 2 F at 2.37 Å, F at 2.48 Å, ZrF2 at 2.66 Å, F at 2.89 Å, Pr (out of PrF) at 3.25 Å and F at 3.48 Å beneath it as cut", "F (out of PrF), with F (out of ZrF2) at 1.22 Å, half a plane of F at 1.52 Å, F at 1.72 Å, ZrF at 2.08 Å, F at 2.41 Å, PrF at 2.66 Å, F at 3.01 Å, ZrF (out of ZrF2) at 3.24 Å and F at 3.42 Å beneath it as cut"]}, "method": {"name": "r²SCAN on a slab", "program": "our DFT code"}, "notes": ["The cut isn't flat, but goes round some atoms.", "The cut breaks 5.9 Pr–F (2.36 to 2.43 Å) and 5.9 Zr–F (2.18 Å) bonds per nm², for the two new faces together.", "The slab's two sides differ, so its energy and stress are their means, and any pair of numbers is in the order of the terminations.", "The slab is bare and stoichiometric. A learned potential (PET-OMat) chose its cut.", "The remaining notes are on the crystal's structure and ground state.", "Pr is calculated as trivalent, with its 4f electrons held in the core, so their moment and levels are left out. Its PAW file is pslibrary's, regenerated with an added f projector that was set by agreement with VASP.", "Pr's filled 4f level can really lie above the anions' bands, and narrow the gap greatly.", "The gap in r²SCAN is usually too narrow, unless a real 4f level lies inside it."], "caution": "Some of these results are doubtful; see the notes after them.", "values": {"mean_surface_energy_J_per_m2": null, "ionisation_energy_eV": null, "electron_affinity_eV": null}, "structure": {"cell": {"a": 12.355, "c": 6.183}, "sites": [["Pr", "3a", 0, 0, 0.0016], ["Zr", "9b", 0.1439, 0.8561, 0.496], ["F", "9b", 0.0741, 0.9259, 0.2868], ["F", "9b", 0.0794, 0.9206, 0.7359], ["F", "9b", 0.2197, 0.7803, 0.6797], ["F", "18c", 0.0803, 0.3748, 0.2725]], "relaxed_in": "r²SCAN", "starting_structure": "a measured one from the Crystallography Open Database", "slab": {"atoms": 114, "thickness_A": 16.1, "surface_cell": {"a": 8.24, "b": 12.53, "gamma": 80.5}}}, "ground_state": {"method": "r²SCAN", "program": "our DFT code", "energy_above_hull_meV_per_atom": 16, "magnetic_order_without_4f_moments": "none"}, "notes_on_the_results": {"notes": ["As cut, the slab has an electric field inside, from a polar cut or from charge that passes between its sides, and it wasn't relaxed. Another termination of this face needn't have one. Such a field tilts a slab's levels, and makes its energy depend on its thickness. So its figures are unreliable, and none is given as a value."], "on_the_method": {"known_error": "None applies, since it gives no value."}}, "run_times": {"this_property": ["The learned potential PET-OMat, first guess at the structure, which DFT may not use (19 atoms): 8 s on 4 vCPUs (AMD EPYC).", "The learned potential PET-OMat, screening and relaxations of candidate slabs, 5 runs (at most 128 atoms): from 2.2 min (1 face) to 11 min (13 faces) on 16 vCPUs, summing to 24 min.", "Our DFT code, r²SCAN relaxation in a fixed cell (38 atoms, 9 k-points, cell with vacuum, 7 steps): 45 s on 16 vCPUs (Intel Xeon).", "Our DFT code, r²SCAN single point, 8 runs: from 33 s (38 atoms, 12 k-points, cell with vacuum) to 11 min (114 atoms, 35 k-points, cell with vacuum) on 16 vCPUs (Intel Xeon), summing to 22 min.", "Our DFT code, r²SCAN single point, 5 runs (19 atoms): from 16 s to 32 s (both of those: 54 k-points) on 4 vCPUs (Intel Xeon), summing to 2.1 min.", "Our DFT code, r²SCAN single point with band energies, 2 runs (19 atoms, bands at 1 k-point): 12 s (3×3×3 k-mesh) and 15 s (28 k-points) on 4 vCPUs (Intel Xeon).", "Our DFT code, HSE06 single point with band energies (19 atoms, 3×3×3 k-mesh, bands at 3 k-points): 59 s on 16 vCPUs (Intel Xeon).", "Together these used 13 vCPU-hours.", "These runs were for 6 cuts of its faces together."]}}